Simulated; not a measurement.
{"formula": "Ca3YSb2", "space_group": "Immm", "property": "Mössbauer parameters", "of": {"nucleus": "121Sb"}, "method": {"name": "r²SCAN+rVV10", "program": "dft", "known_error": "In our tests its isomer shifts missed 16 measured ones by 0.5 mm/s on average, and its quadrupole couplings missed 83 measured ones of various elements, three of them Sb's, by 10% in the median."}, "notes": ["The parameters are for atoms at rest. Velocities are for the γ ray of 37.13 keV. The coupling is eQVzz, for the ground level's tabulated quadrupole moment Q of −543 mb (Stone, IAEA, INDC(NDS)-0833, 2021).", "The isomer shift is against InSb, from the density at the nucleus by a straight line that is fitted to the measured shifts of 16 sites. In our tests that line put InSb itself at +0.47 mm/s, and not at zero. How well it ranks similar crystals hasn't been tested.", "Spin–orbit coupling is left out, which can move the gradients at and beside Sb. In our tests it moved some heavy elements' by next to nothing, and Bi's in Bi₂Se₃ by over half.", "Where the asymmetry is near 1, the signs and Vzz's axis say little."], "structure": {"cell": {"a": 4.646, "b": 4.787, "c": 16.554}, "sites": [["Ca", "2a", 0, 0, 0], ["Ca", "4j", 0.5, 0, 0.1747], ["Y", "2c", 0.5, 0.5, 0], ["Sb", "4j", 0.5, 0, 0.3663]], "relaxed_in": "r²SCAN+rVV10", "starting_structure": "a calculated one from the Alexandria database"}, "values": {"sites": {"Sb": {"isomer_shift_mm_per_s": 1.69, "quadrupole_coupling_mm_per_s": -1.15, "Vzz_1e21_V_per_m2": 2.63, "asymmetry": 0.87, "Vzz_axis": "along b"}}}, "ground_state": {"method": "r²SCAN+rVV10", "program": "dft", "energy_above_hull_meV_per_atom": 53, "magnetic_order": "none"}, "notes_on_the_results": {"notes": ["By Löwdin's projections, Sb's valence shell holds 1.56 s and 4.19 p electrons, of which the p orbital along the axis of Vzz holds 1.40 electrons, and the two across it 1.40 each on average. These counts move charge from anions to cations, so they compare only between sites with like neighbours, and to about 0.03 electron. In our tests an imbalance of under 0.2 electron followed the gradient poorly. In a few test crystals an s electron was worth about −19 mm/s of shift, and a p electron +1."]}, "run_times": {"this_property": ["r²SCAN+rVV10 single point with electric field gradients, 2 runs (6 atoms): 12 s (1,125 k-points) and 13 s (2,304 k-points) on 16 vCPUs (AMD EPYC).", "r²SCAN+rVV10 single point (6 atoms, 512 k-points): 35 s on 4 vCPUs (Intel Xeon).", "Together these used 9.0 vCPU-minutes."]}}